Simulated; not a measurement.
{"material": "amorphous SiO₂/largely crystalline HfO₂ with an oxide layer of 50% Al and 50% Ca", "family": "dipole layers between amorphous silica and largely crystalline hafnia", "design": {"dopant": "Ca", "codopant": "Al", "share": 50}, "added_cations_1e14_per_cm2": {"Al": 3.63, "Ca": 3.63}, "method": "Learned potentials made this structure. NEP89 quenched the two films, and PET-MAD relaxed them, and then, with every mass set to 25 u, melted the middle of the stack at 5000 K, held it at 3200 K for 4.5 ps, cooled it to 1400 K in 9 ps and then to 100 K, and relaxed it. r²SCAN at 500 eV (PAW, Γ point, dipole correction) then relaxed it for up to 12 steps, towards 0.12 eV/Å. Atoms tagged 0 stayed where the potentials put them, and those tagged 2 moved as one body. The undoped stacks' and crystalline oxides' values were calculated beforehand in the DFT code, with the same PAW files. A threshold shift is the vacuum step of a blank, which is the same stack with a layer of HfO₂, less this stack's.", "check_against_measurements": "This method missed its check: for six elements, differences between mean shifts were 0.32 V off, where 0.25 was allowed and predicting no change gives 0.44. That supports a large change's direction, and not its size. The other quantities are unchecked. Measured with Al alone, in other stacks: +40 mV for each 10¹⁴/cm² (Suarez-Segovia et al., IEEE Electron Device Letters), and +0.12 V for 0.56 nm of its oxide (Zheng et al., IEEE Transactions on Electron Devices, 2022). No measured shift was compared for Ca.", "limits": "There is no silicon channel, gate metal or fixed charge, and the layer was put at the interface by hand. The potentials have no explicit long-range electrostatics. PET-MAD's energies favour large dipoles more than r²SCAN's do, so it probably exaggerates differences between layers. The slab's free faces can set its gap. The melt's height is fixed by an assumed volume for each oxide, which the added thickness mostly repeats.", "note": "This is one small glass. Its step scatters from glass to glass by 0.6 to 1.2 V, depending on the layer, so only the mean of many is a prediction. A state's shares are as the DFT code divides it among the atoms, and another division would give other shares.", "zero_of_the_shifts": "The blank only adds HfO₂ to HfO₂, which should shift nothing, yet its vacuum step lies 0.26 ± 0.05 V from that of the stack with no layer, for an unknown cause. So the zero of these shifts is unsure by about that much, and those from the blank were mostly more negative than the measured ones.", "threshold_shift_of_all_cells_V": {"mean": -0.407, "standard_error": 0.08, "cells": 128, "mean_from_the_stack_with_no_layer": -0.143}, "r2SCAN": {"vacuum_step_hafnia_less_silica_eV": -0.236, "slab_gap_eV": 4.086, "highest_filled_state_shares": {"Si": 0.0, "O": 0.95, "Hf": 0.04, "Ca": 0.0, "Al": 0.0}, "lowest_empty_state_shares": {"Si": 0.0, "O": 0.46, "Hf": 0.52, "Ca": 0.01, "Al": 0.01}, "threshold_shift_V": -0.16, "largest_force_left_eV_per_angstrom": 0.108, "dopants": {"Al": {"effective_coordination_number": 4.16, "oxygen_bond_angstrom": 1.786, "share_of_its_oxygens_on_Si": 0.36, "share_of_its_oxygens_on_Hf": 0.71}, "Ca": {"effective_coordination_number": 4.81, "oxygen_bond_angstrom": 2.336, "share_of_its_oxygens_on_Si": 0.63, "share_of_its_oxygens_on_Hf": 0.79}}, "Si_O_Si_bridges": 38, "oxygens_on_one_Si": 20, "O_O_bonds": 0}, "structure_from_the_learned_potentials": {"cell_angstrom": [10.5, 10.5, 30.0], "elements": "Si O O Si Si Si Si O O Si Si O Si O O O O O O Si O O Si O O O O Si O Si O Si O O O O O O Si O O O Si O Si O Si Si O Si O Si Si O O Si O O O O O O O Si O Si O O O O O O O O O O Hf O O O O O O Hf Hf O Hf Hf Hf Hf O Hf O O Hf Hf Hf O O O O O O Hf Hf O O O O O O O Hf O O Hf O O O O O Hf O Hf O O O O O O O Hf O Hf O Hf Hf O O O Hf O Hf Hf O O Ca O Ca Al Ca O O O O O Ca O Al Al Al O", "tags": "111001111100101010001101100110101000101010111000011100101001101101110101111211211211111112111211211121221121112122111221211122121221121121112211111111111111111111", "positions_angstrom": [[1.998, 0.163, 14.78], [5.02, 5.051, 10.5], [3.52, 8.981, 12.269], [3.596, 3.694, 6.857], [5.059, 10.08, 8.677], [6.494, 2.54, 16.268], [2.714, 5.728, 12.497], [9.028, 10.281, 12.411], [1.691, 2.926, 15.568], [2.029, 8.566, 12.748], [6.963, 6.134, 8.444], [6.933, 4.547, 8.735], [9.819, 9.482, 11.279], [4.485, 0.013, 5.466], [6.98, 6.427, 11.887], [4.47, 0.942, 7.981], [3.532, 0.576, 15.022], [0.477, 1.61, 8.124], [4.698, 9.013, 7.529], [1.615, 8.083, 7.316], [4.292, 6.078, 12.658], [10.314, 5.858, 9.586], [4.222, 6.594, 6.81], [0.006, 4.136, 11.729], [8.163, 3.772, 10.85], [10.227, 4.294, 7.466], [6.672, 10.283, 8.843], [4.908, 9.65, 11.697], [7.628, 2.572, 17.432], [5.058, 1.201, 6.463], [7.585, 6.27, 18.935], [3.952, 9.093, 6.065], [10.034, 10.435, 9.972], [4.401, 7.62, 5.529], [2.312, 8.982, 6.106], [0.42, 6.954, 7.243], [8.485, 5.437, 14.229], [8.428, 6.353, 7.742], [4.458, 3.58, 9.973], [5.656, 6.439, 7.552], [0.829, 9.022, 11.755], [4.059, 3.789, 8.404], [6.625, 8.331, 15.825], [3.529, 2.918, 11.123], [7.271, 3.273, 9.654], [4.502, 2.638, 6.013], [7.608, 0.792, 7.944], [0.862, 3.185, 7.941], [8.03, 2.126, 8.816], [7.317, 7.727, 10.992], [1.159, 0.085, 16.182], [0.73, 4.844, 10.458], [9.959, 5.845, 7.982], [2.048, 3.235, 6.841], [8.868, 8.178, 10.985], [10.395, 0.1, 8.378], [6.871, 7.31, 9.522], [1.39, 3.783, 9.368], [3.802, 5.15, 6.208], [4.442, 9.952, 10.155], [1.148, 1.133, 13.833], [8.996, 0.065, 7.515], [2.344, 4.414, 13.431], [5.646, 5.498, 11.937], [0.916, 9.347, 8.117], [2.003, 4.403, 15.069], [5.825, 2.645, 10.121], [6.258, 8.773, 11.574], [6.688, 1.162, 6.628], [2.119, 5.522, 11.016], [2.917, 7.122, 7.724], [6.137, 6.806, 15.526], [3.921, 0.022, 20.632], [10.115, 3.6, 17.135], [9.907, 0.832, 17.613], [6.762, 0.344, 24.534], [8.33, 1.007, 18.722], [7.542, 2.154, 13.063], [8.692, 6.12, 22.893], [4.02, 2.602, 20.325], [3.256, 0.588, 18.043], [9.956, 4.08, 22.152], [2.719, 3.272, 18.039], [8.429, 3.887, 12.811], [8.57, 8.052, 18.854], [6.97, 8.508, 20.384], [4.646, 0.4, 16.64], [5.691, 5.75, 19.602], [0.152, 2.443, 21.154], [5.289, 5.921, 23.403], [9.27, 7.557, 20.762], [5.584, 2.375, 21.616], [9.992, 5.267, 19.455], [3.602, 9.512, 23.361], [1.108, 9.852, 18.308], [10.334, 5.979, 21.561], [7.628, 7.699, 22.187], [6.663, 3.96, 19.796], [0.773, 5.397, 15.457], [6.278, 4.327, 12.811], [6.674, 4.922, 24.377], [7.654, 8.497, 17.083], [0.394, 7.621, 22.657], [5.522, 9.963, 23.343], [5.363, 9.477, 19.788], [5.135, 5.215, 17.72], [7.436, 2.787, 22.444], [6.2, 6.227, 21.619], [5.005, 2.475, 16.989], [3.683, 7.924, 21.152], [2.014, 2.584, 22.278], [6.293, 0.218, 18.515], [2.766, 0.655, 22.106], [6.087, 7.991, 23.513], [9.082, 2.53, 19.757], [7.612, 0.295, 13.698], [9.155, 9.966, 19.754], [6.407, 0.376, 21.726], [4.648, 4.207, 22.38], [5.205, 9.034, 16.182], [3.535, 6.652, 23.905], [2.953, 4.198, 21.34], [9.635, 3.235, 14.493], [10.432, 1.843, 15.784], [8.57, 9.378, 22.805], [9.914, 0.912, 22.249], [4.808, 7.759, 18.827], [8.926, 2.508, 24.483], [9.053, 0.573, 15.047], [1.862, 5.746, 21.871], [4.482, 1.398, 22.93], [1.061, 4.486, 18.259], [3.39, 4.872, 15.772], [8.204, 1.036, 23.364], [1.433, 1.031, 19.984], [10.245, 9.337, 21.557], [8.328, 4.163, 23.578], [1.384, 3.673, 20.061], [2.05, 6.109, 18.033], [1.195, 8.609, 20.0], [2.485, 7.779, 22.661], [1.48, 9.71, 22.409], [8.328, 4.352, 18.602], [2.795, 7.419, 19.388], [2.57, 8.642, 17.769], [5.48, 0.27, 12.699], [5.212, 2.42, 12.745], [7.451, 8.909, 14.571], [9.658, 9.008, 15.648], [7.145, 5.412, 15.405], [3.977, 7.01, 16.564], [1.796, 9.136, 14.249], [1.928, 6.995, 13.084], [6.432, 3.824, 15.348], [6.377, 1.102, 15.502], [8.347, 5.251, 16.705], [1.526, 2.515, 12.148], [3.718, 5.514, 20.006], [4.073, 3.981, 17.156], [2.874, 1.871, 19.172], [9.641, 4.708, 15.537], [10.212, 8.453, 17.751]]}, "structure_after_r2SCAN": {"cell_angstrom": [10.5, 10.5, 30.0], "elements": "Si O O Si Si Si Si O O Si Si O Si O O O O O O Si O O Si O O O O Si O Si O Si O O O O O O Si O O O Si O Si O Si Si O Si O Si Si O O Si O O O O O O O Si O Si O O O O O O O O O O Hf O O O O O O Hf Hf O Hf Hf Hf Hf O Hf O O Hf Hf Hf O O O O O O Hf Hf O O O O O O O Hf O O Hf O O O O O Hf O Hf O O O O O O O Hf O Hf O Hf Hf O O O Hf O Hf Hf O O Ca O Ca Al Ca O O O O O Ca O Al Al Al O", "tags": "111001111100101010001101100110101000101010111000011100101001101101110101111211211211111112111211211121221121112122111221211122121221121121112211111111111111111111", "positions_angstrom": [[2.006, 0.27, 14.774], [5.042, 5.096, 10.464], [3.538, 9.085, 12.298], [3.596, 3.694, 6.857], [5.059, 10.08, 8.677], [6.514, 2.739, 16.239], [2.735, 5.832, 12.448], [9.047, 10.352, 12.408], [1.723, 3.06, 15.499], [2.047, 8.662, 12.758], [6.963, 6.134, 8.444], [6.933, 4.547, 8.735], [9.832, 9.538, 11.287], [4.485, 0.013, 5.466], [7.018, 6.456, 11.866], [4.47, 0.942, 7.981], [3.538, 0.698, 15.007], [0.477, 1.61, 8.124], [4.698, 9.013, 7.529], [1.615, 8.083, 7.316], [4.31, 6.205, 12.581], [10.323, 5.88, 9.577], [4.222, 6.594, 6.81], [0.037, 4.205, 11.729], [8.189, 3.805, 10.841], [10.227, 4.294, 7.466], [6.672, 10.283, 8.843], [4.939, 9.697, 11.698], [7.648, 2.777, 17.406], [5.058, 1.201, 6.463], [7.596, 6.488, 18.927], [3.952, 9.093, 6.065], [10.037, 10.46, 9.965], [4.401, 7.62, 5.529], [2.312, 8.982, 6.106], [0.42, 6.954, 7.243], [8.51, 5.601, 14.201], [8.428, 6.353, 7.742], [4.485, 3.612, 9.971], [5.656, 6.439, 7.552], [0.844, 9.107, 11.768], [4.059, 3.789, 8.404], [6.633, 8.512, 15.835], [3.554, 2.986, 11.136], [7.288, 3.282, 9.66], [4.502, 2.638, 6.013], [7.608, 0.792, 7.944], [0.862, 3.185, 7.941], [8.03, 2.126, 8.816], [7.34, 7.765, 10.98], [1.162, 0.221, 16.171], [0.752, 4.878, 10.441], [9.959, 5.845, 7.982], [2.048, 3.235, 6.841], [8.887, 8.228, 10.998], [10.395, 0.1, 8.378], [6.893, 7.322, 9.515], [1.39, 3.783, 9.368], [3.802, 5.15, 6.208], [4.448, 9.963, 10.156], [1.15, 1.218, 13.813], [8.996, 0.065, 7.515], [2.391, 4.534, 13.401], [5.652, 5.562, 11.901], [0.916, 9.347, 8.117], [2.039, 4.549, 15.034], [5.84, 2.669, 10.129], [6.269, 8.797, 11.558], [6.688, 1.162, 6.628], [2.134, 5.591, 10.972], [2.917, 7.122, 7.724], [6.155, 6.988, 15.544], [3.918, 0.252, 20.615], [10.157, 3.786, 17.097], [9.949, 1.063, 17.623], [6.766, 0.594, 24.52], [8.351, 1.236, 18.709], [7.562, 2.271, 13.053], [8.696, 6.37, 22.88], [4.019, 2.834, 20.317], [3.275, 0.831, 18.021], [9.96, 4.33, 22.138], [2.717, 3.492, 18.015], [8.424, 4.015, 12.807], [8.574, 8.28, 18.855], [6.974, 8.746, 20.364], [4.662, 0.604, 16.63], [5.7, 5.986, 19.596], [0.16, 2.699, 21.145], [5.294, 6.171, 23.389], [9.275, 7.792, 20.755], [5.583, 2.643, 21.607], [10.01, 5.495, 19.421], [3.606, 9.762, 23.348], [1.118, 10.086, 18.314], [10.337, 6.232, 21.563], [7.633, 7.949, 22.174], [6.666, 4.186, 19.789], [0.807, 5.541, 15.413], [6.257, 4.394, 12.791], [6.678, 5.172, 24.363], [7.666, 8.689, 17.082], [0.398, 7.871, 22.644], [5.526, 10.213, 23.329], [5.362, 9.705, 19.772], [5.148, 5.419, 17.718], [7.44, 3.037, 22.43], [6.215, 6.469, 21.604], [5.023, 2.686, 16.951], [3.698, 8.151, 21.142], [2.018, 2.834, 22.264], [6.306, 0.427, 18.49], [2.77, 0.905, 22.092], [6.092, 8.241, 23.5], [9.084, 2.763, 19.746], [7.653, 0.424, 13.694], [9.165, 10.203, 19.751], [6.412, 0.626, 21.712], [4.652, 4.457, 22.366], [5.218, 9.232, 16.179], [3.54, 6.902, 23.892], [2.95, 4.445, 21.324], [9.627, 3.382, 14.485], [10.45, 2.007, 15.77], [8.575, 9.628, 22.791], [9.919, 1.162, 22.235], [4.816, 7.976, 18.815], [8.931, 2.758, 24.469], [9.076, 0.714, 15.048], [1.867, 5.996, 21.857], [4.486, 1.648, 22.916], [1.071, 4.721, 18.225], [3.411, 5.042, 15.749], [8.208, 1.286, 23.35], [1.447, 1.275, 19.969], [10.251, 9.59, 21.561], [8.332, 4.413, 23.565], [1.393, 3.913, 20.036], [2.083, 6.331, 18.004], [1.202, 8.834, 19.998], [2.49, 8.029, 22.647], [1.485, 9.96, 22.396], [8.337, 4.576, 18.593], [2.795, 7.645, 19.381], [2.592, 8.879, 17.781], [5.53, 0.34, 12.662], [5.21, 2.482, 12.795], [7.459, 9.059, 14.569], [9.686, 9.136, 15.64], [7.183, 5.612, 15.391], [3.976, 7.206, 16.565], [1.812, 9.229, 14.26], [1.942, 7.086, 13.05], [6.491, 4.022, 15.321], [6.383, 1.305, 15.464], [8.397, 5.466, 16.684], [1.559, 2.599, 12.152], [3.728, 5.739, 19.993], [4.09, 4.187, 17.152], [2.883, 2.103, 19.156], [9.666, 4.868, 15.51], [10.216, 8.69, 17.76]]}, "run_times": ["melt and quench of 2 cells with the learned potential PET-MAD, 64 runs (162 atoms): 1,917 to 4,628 s each on 4 vCPUs (AMD EPYC, Intel Xeon).", "r²SCAN relaxation, 128 runs (162 atoms): 103 to 1,247 s each on 16 vCPUs (AMD EPYC, Intel Xeon).", "HSE06 single point, 4 runs (162 atoms): 404 to 486 s each on 16 vCPUs (AMD EPYC)."]}